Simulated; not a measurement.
{"formula": "Ca2Mg2GeSi", "space_group": "P4mm", "property": "second-order optical susceptibility", "method": {"name": "r²SCAN perturbation theory to third order, for the electrons at low frequency with the ions held", "program": "The DFT code, with our own scripts for the figures over directions", "known_error": "The error of these figures isn't known, since our tests against measurement counted no such run."}, "notes": ["The response has local fields but no excitons, and keeps r²SCAN's own gap, which is about 0.3 eV on its k-mesh, though a mesh can miss the band edges."], "caution": "Some of these results are doubtful; see the notes after them.", "structure": {"cell": {"a": 4.391, "c": 7.295}, "sites": [["Ca", "1a", 0, 0, 0], ["Ca", "1b", 0.5, 0.5, 0.3086], ["Mg", "2c", 0.5, 0, 0.6554], ["Ge", "1a", 0, 0, 0.4214], ["Si", "1b", 0.5, 0.5, 0.8853]], "relaxed_in": "r²SCAN", "starting_structure": "a calculated one from the Open Quantum Materials Database"}, "values": {"powder_d_pm_per_V": null, "largest_d_with_pump_and_harmonic_polarised_alike_pm_per_V": null}, "ground_state": {"method": "r²SCAN", "program": "dft", "energy_above_hull_meV_per_atom": 24, "magnetic_order": "none"}, "notes_on_the_results": {"notes": ["This run failed a check, so its figures are only in these notes, as calculated, and aren't given as values. In r²SCAN the gap is only 0.29 eV, under our limit of 0.3 eV, below which a response of third order may be far off. In r²SCAN the least direct gap is only 0.32 eV, under our limit of 0.7 eV, below which a response of third order depends strongly on the gap, and may not be converged.", "d = χ⁽²⁾/2 in pm/V, with x, y and z along a, b and c: d₃₁ = +29.8, d₃₃ = +16.3, and symmetry gives the rest.", "Kurtz and Perry's root mean square over orientations, as for a powder, is 32.0 pm/V. With the pump and its harmonic polarised alike, d reaches 38.1 pm/V, at θ = 50° from z, at any φ.", "The electrons' refractive index at low frequency is 4.070 for light polarised across c and 3.648 along it. Miller's ratio, the powder's d over the cube of the mean susceptibility of 14.5, is 0.011 pm/V. The run bounds its own numerical error at 0.29 pm/V in an entry of d.", "The remaining notes are on the crystal's structure and ground state.", "In r²SCAN, a gap as narrow as this crystal's is often half the real one, or less."]}, "run_times": {"this_property": ["r²SCAN DFPT Raman tensors and χ⁽²⁾ with their ground state (6 atoms, 144 k-points, 1,014-point k-mesh for the density and further k-points of its own for the field's response): 6.5 min on 16 vCPUs (AMD EPYC)."]}}